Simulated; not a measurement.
{"material": "amorphous Hf₆₄Al₁₈Zr₁₈ oxide", "nominal_atomic_percent": {"Al": 6.19, "Hf": 21.99, "O": 65.64, "Zr": 6.19}, "how_its_cells_were_made": "The learned potential PET-MAD-S 1.6 cooled 6 melts of about 99 atoms (starting temperature 3700 to 4300 K) at 82 to 96 K/ps, with its pressure corrected to DFT's, to 45% of their starting temperature, and then to 300 K in a few ps. VASP, in r²SCAN+rVV10 without spin, then relaxed each glass's atoms and volume at 0 K. Springs kept the hot anions from pairing. So fast a quench leaves more disorder than a real glass has, and the composition may really crystallise or unmix.", "cell": "Number 3 of 6. One cell's values scatter about the glass's.", "atoms_in_the_cell": {"Al": 6, "Hf": 22, "O": 65, "Zr": 6}, "structure": {"method": "A learned potential's quench, last relaxed in r²SCAN+rVV10 by our DFT code.", "cubic_cell_side_angstrom": 10.518, "positions_angstrom": {"Al": [[0.69, 3.82, 2.03], [5.47, 7.75, 8.43], [2.36, 4.38, 6.25], [0.56, 6.53, 7.44], [9.72, 8.56, 8.99], [7.38, 4.84, 5.28]], "Hf": [[1.87, 9.43, 3.3], [5.95, 9.93, 6.52], [1.83, 0.93, 0.3], [9.92, 5.93, 0.34], [4.33, 8.33, 0.7], [4.75, 3.25, 1.4], [10.06, 3.44, 5.32], [2.65, 5.79, 9.93], [6.47, 5.82, 0.03], [4.88, 4.21, 7.94], [7.64, 2.67, 7.08], [6.41, 6.84, 3.31], [9.93, 0.98, 2.02], [3.04, 5.87, 2.97], [10.39, 0.94, 8.43], [4.66, 0.87, 9.48], [8.27, 7.82, 6.07], [5.36, 10.44, 2.94], [2.62, 1.15, 5.76], [10.43, 6.54, 4.04], [7.22, 9.88, 10.09], [5.32, 2.77, 4.76]], "O": [[6.73, 1.32, 9.88], [8.63, 4.33, 6.55], [7.56, 2.87, 4.77], [1.13, 4.9, 3.38], [3.19, 9.95, 10.03], [8.35, 5.13, 9.9], [5.71, 5.99, 8.59], [4.44, 8.32, 7.04], [3.72, 1.74, 0.69], [3.76, 3.12, 6.09], [3.82, 4.01, 2.91], [1.02, 10.07, 1.57], [6.74, 3.52, 8.69], [8.53, 10.12, 1.04], [9.57, 9.92, 3.32], [6.66, 8.77, 2.53], [0.72, 9.4, 9.12], [4.08, 1.18, 4.33], [5.47, 10.17, 0.8], [8.77, 10.04, 8.68], [6.06, 4.08, 6.28], [4.32, 2.58, 8.75], [2.75, 7.0, 1.2], [10.26, 1.25, 10.48], [4.45, 7.1, 3.83], [2.89, 4.97, 7.93], [1.74, 1.43, 8.9], [0.58, 5.35, 6.11], [9.1, 2.51, 8.56], [1.14, 0.59, 4.24], [1.36, 2.88, 5.94], [1.91, 7.61, 7.1], [3.65, 9.49, 2.4], [5.52, 9.47, 4.69], [9.55, 4.19, 1.44], [0.98, 0.01, 6.82], [9.55, 7.41, 7.65], [9.11, 7.82, 10.45], [1.81, 7.45, 3.82], [3.71, 7.57, 9.39], [2.78, 9.49, 5.15], [3.08, 5.58, 5.17], [10.33, 7.02, 2.1], [5.66, 9.85, 8.63], [6.15, 1.42, 6.33], [8.49, 7.47, 3.93], [1.38, 4.81, 0.69], [0.71, 6.25, 9.21], [5.84, 2.02, 2.79], [9.84, 2.56, 3.49], [5.2, 6.55, 1.55], [6.22, 7.94, 10.15], [6.85, 6.51, 5.42], [1.22, 2.19, 1.78], [6.38, 4.72, 3.66], [3.7, 0.31, 7.32], [6.65, 3.95, 1.03], [9.03, 4.97, 4.18], [4.33, 4.68, 10.43], [7.73, 6.44, 1.65], [8.22, 2.0, 1.56], [10.29, 8.27, 5.34], [6.9, 8.23, 7.43], [9.46, 1.64, 6.29], [8.03, 9.8, 5.81]], "Zr": [[3.38, 7.6, 5.52], [7.97, 3.55, 2.81], [2.48, 9.33, 8.1], [8.69, 8.39, 2.04], [9.99, 10.33, 5.3], [8.09, 2.97, 10.22]]}}, "density": {"method": "The volume that VASP's r²SCAN+rVV10 gave after the learned potential's quench.", "known_error": "It was 4% from the measured density (root mean square) in 45 oxide glasses and dense films.", "g_per_cm3": 8.1}, "thermal_conductivity": {"method": "Calculated by the harmonic theory of Allen and Feldman, in r²SCAN+rVV10 without spin, by our plane-wave PAW DFT code. That relaxed the cell's atoms again at its volume, to 0.003 eV/Å, and found its force constants by perturbation theory, at 500 eV and Γ. They were interpolated to 4×4×4 wavevectors, with the long-ranged forces of the Born charges. A mode's diffusivity sums its couplings to the others by the heat flux, and we gave that sum's delta function a Gaussian's standard deviation of 1.2 meV, which is four spacings of the lower half of the modes. The modes have Bose–Einstein statistics, and the structure is frozen at every temperature. Anharmonicity, the long free paths of sound waves, any electrons' heat and a film's interfaces are left out.", "known_error": "It usually reads low, and it failed its check on films. For about 55 bulk oxide glasses at room temperature, it gave a median 0.8 of the measured value, and 0.65 to 1.1 for eight in ten. About a quarter of those were measured as diffusivities, which we multiplied by our own heat capacities. For 19 oxide and nitride films the median was 0.8 too, but that range was 0.5 to 1.6, and it predicted the changes between one laboratory's films no better than assuming none. In–Zn and In–Ga–Zn oxides read 0.45 to 0.75, and no oxide of Hf or Zr could be checked. Other temperatures are nearly unchecked, and the cold values can be much lower still, as Si₃N₄'s was at 100 K.", "at_300_k_w_per_m_k": 0.872, "along_x_y_and_z_at_300_k_w_per_m_k": [0.863, 0.865, 0.888], "by_temperature_w_per_m_k": {"100 K": 0.391, "150 K": 0.563, "200 K": 0.699, "250 K": 0.8, "300 K": 0.872, "400 K": 0.964, "500 K": 1.01, "600 K": 1.05}}, "dielectric_response": {"method": "Perturbation theory in r²SCAN+rVV10 by our DFT code, on a shifted 2×2×2 mesh, with the ions' part from the harmonic modes at Γ. One soft mode can dominate that part in a cell.", "known_error": "These weren't themselves checked against measurements. In 356 oxide cells both constants were a median 2% above those of a method in VASP, whose static constant erred by about 25% against measured oxides. That one was 1.6 to 1.8 times too high for five of nine films with much La or Zr, and only 0.4 to 0.6 of the four highest measured constants, those of Nb₂O₅, SrTa₂O₆, LaLuO₃ and a bismuth borate.", "electronic_dielectric_constant": 4.32, "static_dielectric_constant": 25.9, "mean_born_charges_e": {"Al": 3.1, "Hf": 4.93, "O": -2.42, "Zr": 5.04}}, "run_times": ["r²SCAN+rVV10 relaxation, perturbation theory with a field and Allen–Feldman sums in our DFT code (99 atoms): 663 s on 16 vCPUs (AMD EPYC)."]}